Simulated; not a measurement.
{"title": "HF adding across the Si–N back bond (to *NH) of (*N)₂(*NH)Si(NH₂), with NH₃ as the proton's relay, on β-Si₃N₄(0001) with 6.0 NH₂ and 6.0 NH per nm²", "sort": "addition across a back bond", "process": "chemical etching, by neutral molecules or atoms in a vacuum, with no ions, light or solvent", "equation": "(*N)₂(*NH)Si(NH₂) + HF(g) + NH₃(g) → (*N)₂SiF(NH₂)···*NH₂ + NH₃(g)", "notation": "A star marks an atom that is bound to the rest of the solid, a dot a dangling bond, and (g) one molecule or atom in the gas.", "surface": "β-Si₃N₄(0001) with 6.0 NH₂ and 6.0 NH per nm².", "molecules": ["HF, hydrogen fluoride", "NH₃, ammonia"], "series": [{"series": "A molecule breaks one of a surface atom's bonds (the etchant: HF; the surface: β-Si₃N₄(0001) with 6.0 NH₂ and 6.0 NH per nm²; the site: 1; the bond: to *NH (a back bond); the atom's end groups: (NH₂); the atom's bonds to the solid: 3)", "what_changes": "the proton's relay", "here": "NH₃"}, {"series": "A molecule breaks one of a surface atom's bonds (the etchant: HF; the proton's relay: NH₃; the surface: β-Si₃N₄(0001) with 6.0 NH₂ and 6.0 NH per nm²; the site: 1; the atom's end groups: (NH₂); the atom's bonds to the solid: 3; the kind of bond: one to the solid)", "what_changes": "the bond", "here": "to *NH (a back bond)"}, {"series": "A molecule breaks one of a surface atom's bonds (the etchant: HF; the proton's relay: NH₃; the surface: β-Si₃N₄(0001) with 6.0 NH₂ and 6.0 NH per nm²; the site: 1; the bond: to *NH (a back bond); the atom's bonds to the solid: 3)", "what_changes": "the atom's end groups", "here": "(NH₂)"}, {"series": "A molecule breaks one of a surface atom's bonds (the etchant: HF; the proton's relay: NH₃; the atom's end groups: (NH₂); the atom's bonds to the solid: 3; the kind of bond: one to the solid)", "what_changes": "the surface and its site, and where an atom has unlike bonds the one that breaks", "here": "β-Si₃N₄(0001) with 6.0 NH₂ and 6.0 NH per nm²; site 1; (*N)₂(*NH)Si(NH₂); bond to *NH (a back bond)"}], "method": {"slab": "The slab was cut from the bulk crystal, with five atomic planes. Its lowest layers are held at the bulk's places, and their cut bonds are capped with H. Its top was annealed with the learned potential PET-MAD-S 1.6, and r²SCAN+rVV10 then chose among several forms. For this record DFT relaxed all but the 60 held atoms of the slab's 159 (Si₄₅N₆₉H₄₅), in a periodic cell of 13.16 by 13.16 Å at 120° (1.50 nm²) that is 25 Å high.", "dft": "Plane-wave PAW DFT, with a cutoff of 570 eV (around which the plane waves fade out), the Γ point alone, Gaussian smearing of 0.01 eV and a dipole correction. Each gas is one molecule in a box, at the same cutoff. Structures were converged on r²SCAN+rVV10's own forces, to 0.03 eV/Å unless a doubt says otherwise, by our optimiser, in which a learned potential only chooses the next point. Each energy is then a single point with a search for lower electronic states, magnetic ones included. The values in HSE06-D3(BJ), rev-vdW-DF2, RPBE and ωB97M-V are such single points on r²SCAN+rVV10's structures, and not those methods' own minima or saddles. RPBE has no dispersion term, so can put a state that dispersion binds, as it does a large adsorbed molecule, far too high.", "search": "Paths were searched with the potential PET-MAD (PET-MAD-S 1.6, learned from r²SCAN without spin), with D3(BJ) added. From 1 choice of reacting atoms it relaxed 167 poses with the bonds half made, tried to climb from 17 of them to saddles, and drove the bonds from 16 other starts, and found 16 paths, repeats included. 6 of the lowest paths were then tried in DFT. The record gives one that runs downhill from the gas if there is one, and otherwise the lowest, preferring those without side reactions. Each saddle has a negative curvature in DFT, and was followed down on both sides. A lower path, or another reaction altogether, may exist. Any barrier between the gas and the path's start wasn't searched for in DFT. Beside those counts, a second search from 32 new starts, with another learned potential, offered DFT two further paths. The path that is given came from it. The lowest product was also sought by a second search, from new starts. Adsorbed forms were then sought again, by 347 relaxations on PET-MAD, this time also keeping those in which a proton passes to a base. Some began on the nearby NH₂ groups, which was only tried for hydrogen halides. DFT relaxed 1 of the new forms.", "clusters": "A value “on a cluster” is the slab's in ωB97M-V, plus the named method's less ωB97M-V's on H14FN5Si2, which is cut from each structure around the reacting atoms, with H on its 7 cut bonds. A gas is its own cluster. Those runs are the DFT code's, all-electron and scalar-relativistic, with the functionals in x2c-TZVPPall with added diffuse functions, and with no counterpoise correction. CCSD(T) is on restricted Hartree–Fock orbitals, with a frozen core and frozen natural orbitals, in x2c-TZVPPall, and MP2 adds the step to x2c-QZVPPall with diffuse functions, without extrapolating. Whatever the cluster leaves out, such as most of a molecule's binding by dispersion, stays the hybrid's. As a test of the cut, the change from r²SCAN+rVV10 to ωB97M-V in the barrier differs by 0.01 eV between cluster and slab, or 1% of that value.", "zero_point_terms": "They are harmonic, from the vibrations of 15 atoms at and around the reacting bonds, with all the others held.", "warnings": "The optimiser's points go through the program's interface for dynamics, which can warn of a trajectory's energy whenever the search jumps to an unrelated structure. A real change of electronic state at a given structure shows against its single point, and is then listed as a doubt."}, "known_errors": ["Where 17 saddles from the same search were set against experiments, mostly for small molecules on silicon and metals, r²SCAN+rVV10's energy from the gas was off by 0.38 eV on average (70% of their mean size), and too low in 16. Against seven measured activation energies of eliminations from silanes, halodisilanes and germanes in the gas, r²SCAN+rVV10 with zero-point terms was off by 0.18 eV on average (8%), and missed our mark on the changes between like reactions (0.28 eV off, or about 100% of their mean size). On those molecules ωB97M-V (7%) and CCSD(T) (5%) met our marks. The highest step of one atom's removal didn't predict the measured activation energies of eight whole etches of Si and SiO₂, and missed our mark. Three of those, all by halogens or their atoms, had a stage for which no path to a stable product was found, and the other five were off by 0.8 eV on average (about 80%).", "In a random 44 steps with a whole barrier, a harder search from another seed moved that by a mean 0.04 eV (3%), and lowered no highest saddle by over 0.05 eV, but in two it found only a barrier 0.3 or 0.5 eV (5 or 48%) higher. Of eight with a partial or stray path, it lowered one by 1.05 eV (75% of those barriers' mean). Of 11 with no barrier, it gave a saddle in one. ", "Energies are electronic ones, extrapolated to no smearing, with no zero-point, thermal or entropy terms and no spin–orbit coupling. They hold for this slab and coverage, and the slab's size wasn't varied for this case.", "A lower adsorbed form may still lie nearby. "], "doubts": ["The crystal's own narrow channels run straight through the slab, to its held back.", "Some of these results are doubtful; see the notes after them."], "reacting_bonds": {"mechanism_searched": "The reacting Si atom gains F, and its N gains H. The proton goes by way of NH₃, which takes it and gives up one of its own. The learned potential found no product in which those two stay apart, so they may keep a dative bond (···).", "site_and_mechanism": "by a relay", "bonds_to_form": ["Si85–F160", "N162–H161", "N99–H163"], "bonds_to_break": ["F160–H161", "N162–H163"], "bonds_free_to_break_or_stay": ["Si85–N99"]}, "outcome": "Two saddles were found on the path.", "values": [{"quantity": "barrier", "definition": "The energy of saddle 1 less that of the path's start. It's the path's largest rise from a minimum to a later saddle. Each method takes its own largest such value, among the sound states that it calculated, so in HSE06-D3(BJ), rev-vdW-DF2 and RPBE it's from the path's start to saddle 2.", "eV": {"r²SCAN+rVV10": 1.47, "CCSD(T) on a cluster": 1.68, "HSE06-D3(BJ)": 1.61, "rev-vdW-DF2": 1.49, "RPBE": 1.81, "ωB97M-V": 1.61}, "agreement": "The slab's 4 methods with dispersion span 0.14 eV, or 10% of r²SCAN+rVV10's value.", "zero_point_term_to_add_eV": {"r²SCAN+rVV10": -0.04}}, {"quantity": "saddle's energy from the gas", "definition": "The energy of saddle 1 less that of the reactants apart. It's negative where the saddle lies below the gas's level. Each method takes its own largest such value, among the sound states that it calculated, so in HSE06-D3(BJ), rev-vdW-DF2 and RPBE it's from the reactants apart to saddle 2.", "eV": {"r²SCAN+rVV10": 0.22, "CCSD(T) on a cluster": 0.62, "HSE06-D3(BJ)": 0.42, "rev-vdW-DF2": 0.32, "RPBE": 1.18, "ωB97M-V": 0.5}, "agreement": "The slab's 4 methods with dispersion agree on the sign, and span 0.28 eV, or 127% of r²SCAN+rVV10's value. RPBE, without dispersion, has the same sign as r²SCAN+rVV10.", "zero_point_term_to_add_eV": {"r²SCAN+rVV10": 0.13}}, {"quantity": "reverse barrier", "definition": "The energy of saddle 1 less that of intermediate 1. It's the largest such rise on the way back from the path's end.", "eV": {"r²SCAN+rVV10": 0.84, "CCSD(T) on a cluster": 0.88, "HSE06-D3(BJ)": 0.88, "rev-vdW-DF2": 0.88, "RPBE": 1.11, "ωB97M-V": 0.89}, "agreement": "The slab's 4 methods with dispersion span 0.05 eV, or 6% of r²SCAN+rVV10's value.", "zero_point_term_to_add_eV": {"r²SCAN+rVV10": -0.06}}, {"quantity": "largest rise", "definition": "Each method's own largest rise from one state to a later one, between the reactants and the products, among the states that it calculated. In r²SCAN+rVV10 it's from the path's start to saddle 1.", "eV": {"r²SCAN+rVV10": 1.47, "CCSD(T) on a cluster": 1.68, "HSE06-D3(BJ)": 1.61, "rev-vdW-DF2": 1.49, "RPBE": 1.81, "ωB97M-V": 1.61}, "agreement": "The slab's 4 methods with dispersion span 0.14 eV, or 10% of r²SCAN+rVV10's value.", "zero_point_term_to_add_eV": {"r²SCAN+rVV10": -0.04}}, {"quantity": "adsorption energy", "definition": "The energy of the path's start less that of the reactants apart. It's negative where the gas binds, before it reacts. Only places near the reacting sites were searched.", "eV": {"r²SCAN+rVV10": -1.25, "CCSD(T) on a cluster": -1.06, "HSE06-D3(BJ)": -1.19, "rev-vdW-DF2": -1.16, "RPBE": -0.63, "ωB97M-V": -1.11}, "agreement": "The slab's 4 methods with dispersion agree on the sign, and span 0.14 eV, or 11% of r²SCAN+rVV10's value. RPBE, without dispersion, has the same sign as r²SCAN+rVV10.", "zero_point_term_to_add_eV": {"r²SCAN+rVV10": 0.17}}, {"quantity": "reaction energy", "definition": "The energy of the products apart less that of the reactants apart. It's negative where the step releases energy. The surface after was relaxed from this path's end, and may not be in its lowest form.", "eV": {"r²SCAN+rVV10": 0.2, "CCSD(T) on a cluster": 0.38, "HSE06-D3(BJ)": 0.38, "rev-vdW-DF2": 0.3, "RPBE": 0.87, "ωB97M-V": 0.33}, "agreement": "The slab's 4 methods with dispersion agree on the sign, and span 0.18 eV, or 90% of r²SCAN+rVV10's value. RPBE, without dispersion, has the same sign as r²SCAN+rVV10.", "zero_point_term_to_add_eV": {"r²SCAN+rVV10": 0.15}}, {"quantity": "reaction energy before anything leaves", "definition": "The energy of the path's end less that of the reactants apart.", "eV": {"r²SCAN+rVV10": -0.13, "CCSD(T) on a cluster": 0.08, "HSE06-D3(BJ)": 0.06, "rev-vdW-DF2": 0.0, "RPBE": 0.83, "ωB97M-V": 0.02}, "agreement": "The slab's 4 methods with dispersion disagree on the sign, and span 0.19 eV, or 146% of r²SCAN+rVV10's value. RPBE, without dispersion, has the opposite sign to r²SCAN+rVV10. CCSD(T) on a cluster has the opposite sign to r²SCAN+rVV10.", "zero_point_term_to_add_eV": {"r²SCAN+rVV10": 0.22}}, {"quantity": "desorption energy of what leaves", "definition": "The energy of the products apart less that of the path's end. It includes the surface's relaxation afterwards, and no barrier to it was searched for.", "eV": {"r²SCAN+rVV10": 0.32, "CCSD(T) on a cluster": 0.3, "HSE06-D3(BJ)": 0.32, "rev-vdW-DF2": 0.29, "RPBE": 0.03, "ωB97M-V": 0.3}, "agreement": "The slab's 4 methods with dispersion agree on the sign, and span 0.03 eV, or 9% of r²SCAN+rVV10's value.", "zero_point_term_to_add_eV": {"r²SCAN+rVV10": -0.07}}], "rate_constants": {"about": "log₁₀ of rates in s⁻¹ over one saddle at one site, by harmonic transition-state theory. Each takes its method's energies, and r²SCAN+rVV10's quantum vibrations of the atoms that the zero-point terms cover, with those under 50 cm⁻¹ raised to that. The spread is that of the methods with dispersion. It isn't the whole error, since tunnelling, other paths, anharmonic motion and the other atoms' entropy are left out. None is given where a barrier is too low for the theory, or from a molecule that the method binds by under 3kT. They haven't been checked against measurements, and aren't rates of growth or etching.", "tables": [{"of": "From the path's start over saddle 1. The molecule can desorb instead, so this doesn't rank gases by how readily they react. In HSE06-D3(BJ) and RPBE another of the path's rises is larger, so there the step can be slower than this.", "rates": [{"celsius": 25, "log10_per_second": {"r²SCAN+rVV10": -12.6, "CCSD(T) on a cluster": -16.3, "HSE06-D3(BJ)": -14.2, "rev-vdW-DF2": -12.6, "RPBE": -17.8, "ωB97M-V": -15.0}, "spread_in_decades": 3.7}, {"celsius": 250, "log10_per_second": {"r²SCAN+rVV10": -2.4, "CCSD(T) on a cluster": -4.5, "HSE06-D3(BJ)": -3.3, "rev-vdW-DF2": -2.3, "RPBE": -5.3, "ωB97M-V": -3.7}, "spread_in_decades": 2.2}, {"celsius": 600, "log10_per_second": {"r²SCAN+rVV10": 3.1, "CCSD(T) on a cluster": 1.8, "HSE06-D3(BJ)": 2.5, "rev-vdW-DF2": 3.1, "RPBE": 1.3, "ωB97M-V": 2.3}, "spread_in_decades": 1.3}]}, {"of": "Backwards from intermediate 1 over saddle 1. The molecule can desorb instead, so this doesn't rank gases by how readily they react.", "rates": [{"celsius": 25, "log10_per_second": {"r²SCAN+rVV10": -1.4, "CCSD(T) on a cluster": -2.1, "HSE06-D3(BJ)": -2.1, "rev-vdW-DF2": -2.0, "RPBE": -5.9, "ωB97M-V": -2.3}, "spread_in_decades": 0.9}, {"celsius": 250, "log10_per_second": {"r²SCAN+rVV10": 4.3, "CCSD(T) on a cluster": 3.8, "HSE06-D3(BJ)": 3.8, "rev-vdW-DF2": 3.9, "RPBE": 1.7, "ωB97M-V": 3.7}, "spread_in_decades": 0.6}, {"celsius": 600, "log10_per_second": {"r²SCAN+rVV10": 7.3, "CCSD(T) on a cluster": 7.0, "HSE06-D3(BJ)": 7.0, "rev-vdW-DF2": 7.1, "RPBE": 5.7, "ωB97M-V": 7.0}, "spread_in_decades": 0.3}]}]}, "notes": ["A separate search over sites and conformers found no product of this equation alone that lies more than 0.05 eV below this path's."], "states": {"about": "All of these are r²SCAN+rVV10's, unless a key names another method. An atom's number is its place in the cell, and a bonded neighbour is any atom within about 1.3 times the sum of the covalent radii, which at a saddle can be a mere contact. Energies count from the surface before the step, with any arriving gas far away. An imaginary wavenumber is from DFT's curvature along a direction that the optimiser's model gave, so its size is a lower limit. Stiff vibrations are the harmonic ones above 1300 cm⁻¹, of the atoms around the reacting bonds alone. A slab's gap and edges are those of the whole thin slab at its k-points, surface states and underside included, so they aren't the material's own. Where a molecule has no bound empty level, its LUMO is a state of its box. The dipole is the whole cell's, and is positive where its positive end is on top.", "in_order": [{"state": "the surface before the step", "is": "a minimum", "lengths_Å": {"Si85–N99": 1.71}, "stiff_vibrations_per_cm": [1535, 3418, 3526, 3625], "bonded_neighbours_Å": {"Si85": "N99 1.71, N94 1.73, N133 1.73, N79 1.73", "N99": "H132 1.02, Si72 1.71, Si85 1.71"}, "bader_charges_e": {"Si85": 3.22, "N99": -2.03}, "gap_eV": {"r²SCAN+rVV10": 3.73, "HSE06-D3(BJ)": 4.21}, "band_edges_from_the_vacuum_eV": {"r²SCAN+rVV10": {"highest_filled": -4.25, "lowest_empty": -0.52}, "HSE06-D3(BJ)": {"highest_filled": -4.84, "lowest_empty": -0.63}}, "dipole_e_Å": 0.76, "angles_deg": {"Si85–N99–Si72": 128}}, {"state": "the first arriving gas", "is": "a molecule of HF", "lengths_Å": {"F160–H161": 0.92}, "stiff_vibrations_per_cm": [4095], "bonded_neighbours_Å": {"F160": "H161 0.92", "H161": "F160 0.92"}, "bader_charges_e": {"F160": -0.72, "H161": 0.72}, "homo_lumo_gap_eV": {"r²SCAN+rVV10": 9.73, "HSE06-D3(BJ)": 10.74}}, {"state": "the second arriving gas", "is": "a molecule of NH₃", "lengths_Å": {"N162–H163": 1.01}, "stiff_vibrations_per_cm": [1670, 1671, 3475, 3592, 3594], "bonded_neighbours_Å": {"N162": "H165 1.01, H163 1.01, H164 1.01", "H163": "N162 1.01"}, "bader_charges_e": {"N162": -1.05, "H163": 0.35}, "homo_lumo_gap_eV": {"r²SCAN+rVV10": 6.23, "HSE06-D3(BJ)": 6.76}}, {"state": "the path's start", "is": "a minimum", "energy_eV": -1.25, "lengths_Å": {"Si85–F160": 3.84, "N162–H161": 1.48, "N99–H163": 3.75, "F160–H161": 1.02, "N162–H163": 1.02, "Si85–N99": 1.72}, "bonded_neighbours_Å": {"Si85": "N99 1.72, N133 1.72, N94 1.73, N79 1.74", "N99": "H132 1.02, Si72 1.71, Si85 1.72", "F160": "H161 1.02", "H161": "F160 1.02", "N162": "H164 1.01, H163 1.02, H165 1.02", "H163": "N162 1.02"}, "bader_charges_e": {"Si85": 3.22, "N99": -2.02, "F160": -0.8, "H161": 0.68, "N162": -1.12, "H163": 0.4, "sum over the atoms from the gas": -0.04}, "gap_eV": {"r²SCAN+rVV10": 3.75, "HSE06-D3(BJ)": 4.24}, "dipole_e_Å": 0.53}, {"state": "saddle 1", "is": "a saddle", "energy_eV": 0.22, "lengths_Å": {"Si85–F160": 3.84, "N162–H161": 1.04, "N99–H163": 1.18, "F160–H161": 1.65, "N162–H163": 1.51, "Si85–N99": 1.81}, "angles_deg": {"H161–F160–Si85": 67, "N99–Si85–F160": 72, "F160–H161–N162": 152, "H163–N162–H161": 100, "N162–H163–N99": 156, "Si85–N99–H163": 102}, "imaginary_wavenumber_per_cm": 756, "bonded_neighbours_Å": {"Si85": "N133 1.71, N94 1.72, N79 1.72, N99 1.81", "N99": "H132 1.03, H163 1.18, Si72 1.80, Si85 1.81", "F160": "none", "H161": "N162 1.04", "N162": "H164 1.01, H165 1.01, H161 1.04", "H163": "N99 1.18"}, "bader_charges_e": {"Si85": 3.21, "N99": -1.87, "F160": -0.83, "H161": 0.5, "N162": -1.13, "H163": 0.53}, "gap_eV": {"r²SCAN+rVV10": 3.99, "HSE06-D3(BJ)": 4.52}, "dipole_e_Å": 0.25}, {"state": "intermediate 1", "is": "a minimum", "energy_eV": -0.62, "lengths_Å": {"Si85–F160": 3.76, "N162–H161": 1.03, "N99–H163": 1.06, "F160–H161": 1.9, "N162–H163": 3.29, "Si85–N99": 1.82}, "bonded_neighbours_Å": {"Si85": "N133 1.70, N94 1.71, N79 1.72, N99 1.82", "N99": "H132 1.04, H163 1.06, Si72 1.81, Si85 1.82", "F160": "none", "H161": "N162 1.03", "N162": "H164 1.01, H165 1.01, H161 1.03", "H163": "N99 1.06"}, "bader_charges_e": {"Si85": 3.21, "N99": -1.83, "F160": -0.83, "H161": 0.45, "N162": -1.12, "H163": 0.49}, "gap_eV": {"r²SCAN+rVV10": 4.12, "HSE06-D3(BJ)": 4.67}, "dipole_e_Å": 0.18}, {"state": "saddle 2", "is": "a saddle", "energy_eV": 0.2, "lengths_Å": {"Si85–F160": 2.27, "N162–H161": 1.02, "N99–H163": 1.03, "F160–H161": 3.07, "N162–H163": 3.23, "Si85–N99": 1.82}, "angles_deg": {"H161–F160–Si85": 68, "N99–Si85–F160": 70, "F160–H161–N162": 137, "H163–N162–H161": 53, "N162–H163–N99": 103, "Si85–N99–H163": 99}, "imaginary_wavenumber_per_cm": 218, "bonded_neighbours_Å": {"Si85": "N133 1.71, N79 1.74, N94 1.77, N99 1.82, F160 2.27", "N99": "H163 1.03, H132 1.04, Si72 1.80, Si85 1.82", "F160": "Si85 2.27", "H161": "N162 1.02", "N162": "H164 1.01, H165 1.01, H161 1.02", "H163": "N99 1.03"}, "bader_charges_e": {"Si85": 3.21, "N99": -1.81, "F160": -0.84, "H161": 0.4, "N162": -1.11, "H163": 0.5}, "gap_eV": {"r²SCAN+rVV10": 3.83, "HSE06-D3(BJ)": 4.34}, "dipole_e_Å": 0.55}, {"state": "the path's end", "is": "a minimum", "energy_eV": -0.13, "lengths_Å": {"Si85–F160": 1.75, "N162–H161": 1.02, "N99–H163": 1.04, "F160–H161": 3.19, "N162–H163": 3.29, "Si85–N99": 1.85}, "bonded_neighbours_Å": {"Si85": "N133 1.74, N79 1.78, N99 1.85, N94 1.86, F160 1.75", "N99": "H132 1.03, H163 1.04, Si72 1.79, Si85 1.85", "F160": "Si85 1.75", "H161": "N162 1.02", "N162": "H164 1.01, H165 1.01, H161 1.02", "H163": "N99 1.04"}, "bader_charges_e": {"Si85": 3.25, "N99": -1.77, "F160": -0.89, "H161": 0.4, "N162": -1.11, "H163": 0.46}, "gap_eV": {"r²SCAN+rVV10": 3.65, "HSE06-D3(BJ)": 4.15}, "dipole_e_Å": 0.7}, {"state": "the surface after the step", "is": "a minimum", "lengths_Å": {"Si85–F160": 1.75, "N99–H163": 1.04, "Si85–N99": 1.85}, "stiff_vibrations_per_cm": [1557, 1663, 3079, 3167, 3574, 3687], "bonded_neighbours_Å": {"Si85": "N133 1.73, N79 1.78, N99 1.85, N94 1.87, F160 1.75", "N99": "H132 1.03, H163 1.04, Si72 1.79, Si85 1.85", "F160": "Si85 1.75", "H163": "N99 1.04"}, "bader_charges_e": {"Si85": 3.25, "N99": -1.78, "F160": -0.89, "H163": 0.47}, "gap_eV": {"r²SCAN+rVV10": 3.67, "HSE06-D3(BJ)": 4.16}, "band_edges_from_the_vacuum_eV": {"r²SCAN+rVV10": {"highest_filled": -4.21, "lowest_empty": -0.54}, "HSE06-D3(BJ)": {"highest_filled": -4.8, "lowest_empty": -0.64}}, "dipole_e_Å": 0.77}, {"state": "the leaving gas", "is": "a molecule of NH₃", "lengths_Å": {"N162–H161": 1.01}, "stiff_vibrations_per_cm": [1669, 1669, 3474, 3591, 3592], "bonded_neighbours_Å": {"H161": "N162 1.01", "N162": "H161 1.01, H165 1.01, H164 1.01"}, "bader_charges_e": {"H161": 0.35, "N162": -1.05}, "homo_lumo_gap_eV": {"r²SCAN+rVV10": 6.23, "HSE06-D3(BJ)": 6.76}}]}, "structures": {"about": "Positions in Å of the reacting groups and the atoms that hold them, with the vacuum along +z. The minima and saddles are r²SCAN+rVV10's. The slab is periodic in its plane, so two bonded atoms may be printed a cell apart.", "the path's start": "Si72 -1.16 2.41 11.56; N79 1.95 1.37 11.56; Si85 1.53 2.20 13.03; N94 2.18 3.80 13.16; N99 -0.17 2.42 12.95; H132 -0.50 3.10 13.62; N133 2.08 1.39 14.45; F160 0.64 3.14 16.65; H161 -0.37 3.25 16.52; N162 -1.80 3.49 16.25; H163 -1.86 4.33 15.69; H164 -2.40 3.59 17.06; H165 -2.17 2.73 15.66", "saddle 1": "Si72 -1.20 2.39 11.57; N79 1.93 1.39 11.57; Si85 1.60 2.22 13.04; N94 2.20 3.83 13.17; N99 -0.18 2.50 13.05; H132 -0.30 3.50 13.30; N133 2.11 1.37 14.43; F160 0.05 -0.10 15.67; H161 -0.21 1.50 15.98; N162 -0.42 2.47 15.68; H163 -0.46 2.27 14.18; H164 0.27 3.12 16.03; H165 -1.33 2.75 16.00", "saddle 2": "Si72 -1.22 2.43 11.51; N79 1.92 1.35 11.59; Si85 1.51 2.09 13.11; N94 2.15 3.74 13.13; N99 -0.25 2.55 13.02; H132 -0.43 3.46 13.49; N133 2.13 1.55 14.61; F160 0.21 0.33 13.71; H161 0.60 2.30 16.03; N162 0.00 2.91 16.59; H163 -0.64 1.82 13.62; H164 -0.01 2.53 17.53; H165 -0.94 2.81 16.23", "the path's end": "Si72 -1.23 2.45 11.50; N79 1.92 1.35 11.60; Si85 1.39 1.96 13.19; N94 2.09 3.69 13.13; N99 -0.33 2.63 13.04; H132 -0.43 3.60 13.40; N133 2.19 1.62 14.69; F160 0.45 0.53 13.54; H161 0.67 2.45 16.08; N162 0.10 3.03 16.69; H163 -0.92 2.10 13.70; H164 0.09 2.58 17.60; H165 -0.85 2.98 16.33"}, "notes_on_the_results": {"doubts": ["Another proposed path, which might be lower, came to nothing in DFT. What stays took another site."]}, "run_times": ["search for the lowest product with the learned potential PET-MAD and D3(BJ), 3 runs (161 to 165 atoms): 325 to 596 s each on 16 vCPUs (AMD EPYC, Intel Xeon).", "search for the step's paths with the learned potential PET-MAD and D3(BJ) (165 atoms): 9,345 s on 16 vCPUs (AMD EPYC).", "starts for a second search with the learned potential PET-MAD and D3(BJ) (165 atoms): 643 s on 8 vCPUs (AMD EPYC).", "searches for saddles and their ends with a learned potential, and not DFT (165 atoms): 61 s on one shared H100.", "single points on a second search's paths with the learned potential PET-MAD and D3(BJ) (165 atoms): 345 s on 4 vCPUs (AMD EPYC).", "r²SCAN+rVV10 relaxation, with the learned potential PET-MAD choosing the steps, 13 runs (159 to 165 atoms): 33 to 332 s each on 16 vCPUs (AMD EPYC, Intel Xeon).", "r²SCAN+rVV10 single point, with a search for lower electronic states, 18 runs (159 to 165 atoms): 47 to 188 s each on 16 vCPUs (AMD EPYC, Intel Xeon).", "r²SCAN+rVV10 relaxation of a molecule in the DFT code, with the learned potential PET-MAD choosing the steps, 4 runs (2 to 4 atoms): 11 to 21 s each on 8 vCPUs (AMD EPYC).", "r²SCAN+rVV10 single point of a molecule in the DFT code, with a search for lower electronic states, 4 runs (2 to 4 atoms): 17 to 21 s each on 8 vCPUs (AMD EPYC).", "r²SCAN+rVV10 search for saddles and their ends in the DFT code, with the learned potential PET-MAD choosing the steps (165 atoms): 5,258 s on 16 vCPUs (AMD EPYC).", "first guesses at the step's saddles with the learned potential PET-MAD and D3(BJ) (161 atoms): 375 s on 16 vCPUs (Intel Xeon).", "relaxations with a learned potential, and not DFT (161 atoms): 33 s on one shared H100.", "checks of the proposed structures with the learned potential PET-MAD and D3(BJ) (161 atoms): 21 s on 8 vCPUs (AMD EPYC).", "rev-vdW-DF2 single point of a molecule in the DFT code, with a search for lower electronic states, 3 runs (2 to 4 atoms): 9 to 15 s each on 8 vCPUs (AMD EPYC).", "RPBE single point of a molecule in the DFT code, with a search for lower electronic states, 3 runs (2 to 4 atoms): 6 to 8 s each on 8 vCPUs (AMD EPYC).", "HSE06-D3(BJ) single point of a molecule in the DFT code, with a search for lower electronic states, 3 runs (2 to 4 atoms): 10 to 13 s each on 8 vCPUs (AMD EPYC).", "ωB97M-V single point of a molecule in the DFT code, with a search for lower electronic states, 3 runs (2 to 4 atoms): 30 to 43 s each on 8 vCPUs (AMD EPYC).", "rev-vdW-DF2 single point, with a search for lower electronic states, 2 runs (159 to 165 atoms): 31 to 39 s each on 16 vCPUs (AMD EPYC).", "RPBE single point, with a search for lower electronic states, 2 runs (159 to 165 atoms): 23 s each on 16 vCPUs (AMD EPYC).", "HSE06-D3(BJ) single point, with a search for lower electronic states (159 atoms): 17 s on one H200.", "ωB97M-V single point, with a search for lower electronic states, 2 runs (159 to 165 atoms): 26 to 27 s each on one H200.", "rev-vdW-DF2 single points on 5 structures in the DFT code, with a search for lower electronic states (165 atoms): 598 s on 16 vCPUs (Intel Xeon).", "RPBE single points on 5 structures in the DFT code, with a search for lower electronic states (165 atoms): 444 s on 16 vCPUs (Intel Xeon).", "HSE06-D3(BJ) single points on 5 structures in the DFT code, with a search for lower electronic states (165 atoms): 60 s on one H200.", "ωB97M-V single points on 5 structures in the DFT code, with a search for lower electronic states (165 atoms): 120 s on one H200.", "r²SCAN+rVV10 force constants by finite differences in the DFT code, 7 runs (159 to 165 atoms): 334 to 1,079 s each on 16 vCPUs (AMD EPYC, Intel Xeon).", "r²SCAN+rVV10 force constants by finite differences in the DFT code, 3 runs (2 to 4 atoms): 25 to 72 s each on 8 vCPUs (AMD EPYC).", "HSE06-D3(BJ) single point, with a search for lower electronic states (165 atoms): 14 s on one H100.", "search for adsorbed complexes with the learned potential PET-MAD and D3(BJ), 3 runs (165 atoms): 1,176 to 1,547 s each on 16 vCPUs (AMD EPYC, Intel Xeon).", "single points of a molecule or a capped cluster in HSE06-D3(BJ), ωB97M-V, r²SCAN+rVV10, in a triple-zeta basis, in the DFT code, 10 runs (2 to 22 atoms): 3 to 25 s each on 8 vCPUs (AMD EPYC, Intel Xeon).", "CCSD(T) of a molecule or a capped cluster in a triple-zeta basis, with MP2 in a quadruple-zeta one, in the DFT code, 7 runs (16 to 22 atoms): 29 to 124 s each on 16 vCPUs (AMD EPYC, Intel Xeon).", "CCSD(T) of a molecule or a capped cluster in a triple-zeta basis, with MP2 in a quadruple-zeta one, in the DFT code, 3 runs (2 to 4 atoms): 4 s each on 8 vCPUs (AMD EPYC)."]}